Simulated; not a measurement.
{"formula": "NiMn3Cr2(PO4)6", "space_group": "P1", "property": "relaxed structure and formation energy", "method": {"name": "r²SCAN+U (U = 2.4 eV on Ni, 1.7 eV on Mn and 1 eV on Cr)", "program": "dft", "known_error": "On oxides and halides with a U in our tests, it missed measured formation enthalpies by 0.03 eV per atom and volumes by 1% on average. Its competing phases and elements may have used any of our builds. Put on one zero, their energies agreed within 0.13 meV per atom in nine of ten, but about one magnetic run in fifty ended in another state."}, "notes": ["A learned potential took the relaxation's first steps, and DFT finished it. No distortion of lower symmetry was looked for, except any that an order of spins or orbitals brings, so the crystal may be unstable against one.", "The hull is built from a list of measured and predicted phases of these elements, in the same method. Most of those were relaxed by a learned potential and then loosely by DFT, which in a few left the potential's cell as it was.", "The energies of the metals with a U, and of O₂, F₂ and Cl₂, each have a shift that is fitted to measured formation enthalpies.", "A label such as Mn1 counts that element's sites, in the structure's order.", "The formation energy is relative to Ni's fitted energy, Mn's fitted energy, Cr's fitted energy, black P (measured enthalpies usually start from red P or else from white P, which lies higher) and O₂'s fitted energy.", "In our tests on oxides, the gap in r²SCAN with a U missed measured ones by 0.5 eV on average, and was about as often too wide as too narrow.", "r²SCAN+U can choose the wrong magnetic order, or give one to a crystal that really has none.", "With a U, an order of the d orbitals can distort a crystal far more than it really does."], "caution": "Some of these results are doubtful; see the notes after them.", "structure": {"cell": {"a": 8.215, "b": 8.224, "c": 8.322, "alpha": 61.98, "beta": 62.04, "gamma": 62}, "sites": [["Ni", "1a", 0, 0, 0], ["Mn", "1a", 0.2072, 0.218, 0.2167], ["Mn", "1a", 0.4994, 0.5037, 0.4994], ["Mn", "1a", 0.7174, 0.7071, 0.7177], ["Cr", "1a", 0.3595, 0.3555, 0.3595], ["Cr", "1a", 0.8554, 0.8596, 0.8581], ["P", "1a", 0.1077, 0.4059, 0.8055], ["P", "1a", 0.3161, 0.8979, 0.6128], ["P", "1a", 0.402, 0.8156, 0.112], ["P", "1a", 0.6058, 0.3118, 0.9034], ["P", "1a", 0.8091, 0.1065, 0.4072], ["P", "1a", 0.9026, 0.6097, 0.3069], ["O", "1a", 0.0478, 0.2494, 0.8293], ["O", "1a", 0.1071, 0.4433, 0.2982], ["O", "1a", 0.1095, 0.9114, 0.7568], ["O", "1a", 0.1769, 0.377, 0.9564], ["O", "1a", 0.2508, 0.8371, 0.0467], ["O", "1a", 0.2682, 0.4315, 0.5973], ["O", "1a", 0.3137, 0.1022, 0.4624], ["O", "1a", 0.3516, 0.9743, 0.1874], ["O", "1a", 0.3643, 0.7465, 0.5252], ["O", "1a", 0.4246, 0.6051, 0.2722], ["O", "1a", 0.4467, 0.2975, 0.1073], ["O", "1a", 0.4692, 0.8382, 0.6992], ["O", "1a", 0.5313, 0.3696, 0.7404], ["O", "1a", 0.6004, 0.2714, 0.4283], ["O", "1a", 0.6093, 0.8003, 0.9661], ["O", "1a", 0.6838, 0.4601, 0.874], ["O", "1a", 0.7417, 0.5319, 0.3584], ["O", "1a", 0.7551, 0.1066, 0.9141], ["O", "1a", 0.7852, 0.9545, 0.6138], ["O", "1a", 0.8359, 0.0489, 0.25], ["O", "1a", 0.8714, 0.6846, 0.4542], ["O", "1a", 0.9178, 0.7546, 0.102], ["O", "1a", 0.9477, 0.6138, 0.7863], ["O", "1a", 0.9657, 0.1756, 0.3758]], "relaxed_in": "r²SCAN+U (U = 2.4 eV on Ni, 1.7 eV on Mn and 1 eV on Cr)", "before_relaxation": {"source": "a calculated one from the Alexandria database", "space_group": "R3", "cell": {"a": 8.609, "c": 20.329}, "sites": [["Ni", "3a", 0, 0, 0], ["Mn", "3a", 0, 0, 0.2121], ["Mn", "3a", 0, 0, 0.5011], ["Mn", "3a", 0, 0, 0.713], ["Cr", "3a", 0, 0, 0.3571], ["Cr", "3a", 0, 0, 0.8578], ["P", "9b", 0.0012, 0.7047, 0.6067], ["P", "9b", 0.0359, 0.3687, 0.7738], ["O", "9b", 0.0021, 0.1723, 0.7851], ["O", "9b", 0.0018, 0.2053, 0.1706], ["O", "9b", 0.0111, 0.8044, 0.6695], ["O", "9b", 0.0136, 0.8346, 0.285], ["O", "9b", 0.1295, 0.4591, 0.7114], ["O", "9b", 0.1462, 0.6821, 0.2114], ["O", "9b", 0.1647, 0.6782, 0.5934], ["O", "9b", 0.1713, 0.4935, 0.0982]]}}, "values": {"formation_energy_eV_per_atom": -2.228, "energy_above_hull_meV_per_atom": 86, "band_gap_eV": 0.77, "gap_is_direct": false, "least_direct_gap_eV": 0.82, "density_g_per_cm3": 3.59, "volume_Å3_per_atom": 11.54, "magnetic_order": "ferrimagnetic", "kind_of_order_is_decided_in_this_method": false, "net_moment_μB_per_formula_unit": 7.0, "dimensions_of_bonding": 3, "is_polar": true, "nearest_neighbours_Å": {"P–O": 1.48, "Mn–O": 1.83, "Ni–O": 1.97, "Cr–O": 1.99}, "neighbours": {"Ni": "6 O at 1.97 to 2.12 Å [NiO₆ octahedron, angles 75 to 103°]", "Mn1 and Mn3": "6 O at 1.85 to 2.22 Å [MnO₆ octahedron, uneven bonds, angles 74 to 105°]", "Mn2": "6 O at 1.83 to 1.95 Å [MnO₆ octahedron, angles 77 to 99°]", "Cr1": "6 O at 1.99 to 2.09 Å", "Cr2": "6 O at 1.99 to 2.07 Å [CrO₆ octahedron, angles 74 to 104°]", "P1, P2, P3, P4, P5 and P6": "4 O at 1.48 to 1.60 Å", "O1, O5 and O20": "1 P at 1.48 Å and 1 Ni at 1.97 to 1.99 Å (P–O–Ni 146 to 149°)", "O2, O6, O10, O11, O14, O19 and O23": "1 P at 1.57 to 1.60 Å, 1 Mn at 1.93 to 2.04 Å and 1 Cr at 2.03 to 2.09 Å", "O3, O18 and O22": "1 P at 1.54 Å, 1 Cr at 1.99 to 2.02 Å and 1 Ni at 2.09 to 2.12 Å", "O4, O8, O9, O12, O13, O16, O17, O21 and O24": "1 P at 1.49 to 1.54 Å and 1 Mn at 1.83 to 2.00 Å (P–O–Mn 145 to 157°)", "O7 and O15": "1 P at 1.55 Å, 1 Cr at 1.99 Å and 1 Mn at 2.19 to 2.22 Å"}, "shortest_distances_of_other_pairs_Å": {"Ni–Cr": 2.83, "Mn–Cr": 2.84}, "lowest_mixture_of_other_formulas": [{"formula": "MnPO4", "space_group": "P2_1/c", "share_of_atoms": 0.5, "formation_energy_eV_per_atom": -2.34, "structure_is_by_analogy": true}, {"formula": "CrPO4", "space_group": "Imma", "share_of_atoms": 0.333, "formation_energy_eV_per_atom": -2.47, "structure_is_from": "the Materials Project"}, {"formula": "Ni2P2O7", "space_group": "P2_1/c", "share_of_atoms": 0.153, "formation_energy_eV_per_atom": -2.1, "structure_is_from": "the Materials Project"}, {"formula": "O2", "share_of_atoms": 0.014}], "energy_above_that_mixture_meV_per_atom": 86}, "notes_on_the_results": {"notes": ["The crystal's relaxation began in space group R3 with 36 atoms in the primitive cell, and didn't keep that symmetry.", "Through its 6 O, Ni shares a face with 1 Cr, and corners with 6 P. Through its 6 O, each Mn shares a face with 1 Cr, and corners with 6 P. Through its 6 O, Cr1 shares faces with 2 Mn, and corners with 6 P. Through its 6 O, Cr2 shares faces with 1 Ni and 1 Mn, and corners with 6 P. Through its 4 O, each P shares corners with 1 Ni, 3 Mn and 2 Cr.", "No other structure of this formula was found to lie lower.", "The magnetic order is undecided, since the lowest states are too close to rank with confidence.", "The gap depends on the order: in r²SCAN+U and on the same k-points, another state, with opposed spins and no net moment, has a gap that is 0.19 eV wider.", "Occupations of the d shells' natural orbitals, out of 1 for each spin, with U = 1 eV on Cr and 1.7 eV on Mn and 2.4 eV on Ni: Ni, majority 1.00 × 3, 0.99 × 2 and minority 1.00 × 3, 0.12 × 2; Mn1, majority 0.99 × 3, 0.98, 0.41 and minority 0.22, 0.15, 0.09, 0.07, 0.06; Mn2, majority 0.99 × 3, 0.47 × 2 and minority 0.29 × 2, 0.15 × 2, 0.12; Mn3, majority 0.99 × 3, 0.98, 0.40 and minority 0.22, 0.15, 0.09, 0.07, 0.06. Other sites are left out.", "The electrons with a U may settle in several states, and this is the lowest that a search found in this cell. The orbitals with a U have less symmetry than the starting structure, and the atoms were free to follow.", "The band gap is indirect, from the zone-boundary point k = (0.5, 0.5, 0) to the zone-boundary point k = (0.5, 0, 0.5). Both edges of the gap belong to the majority spin. The least direct gap within one spin lies at the zone-boundary point k = (0.5, 0.5, 0). Here k is in the reciprocal axes of the conventional cell."]}, "run_times": {"relaxation_and_ground_state": ["The learned potential PET-OMat, first guess at the structure, which DFT may not use (36 atoms): 14 s on 4 vCPUs (AMD EPYC).", "r²SCAN+U single point, 64 runs (spin-polarised): from 17 s (36 atoms, 3×3×3 k-mesh) to 3.1 min (36 atoms, 192 k-points) on 16 vCPUs, summing to 42 min.", "r²SCAN+U search for the lowest filling of the orbitals, 3 runs (36 atoms, spin-polarised, light settings): from 55 s (8 k-points) to 19 min (9 k-points) on 4 vCPUs (AMD EPYC), summing to 24 min.", "r²SCAN+U relaxation, 8 runs (spin-polarised): from 1.8 min (36 atoms, 48 k-points, 9 steps) to 7.6 min (36 atoms, 48 k-points, 28 steps) on 16 vCPUs, summing to 29 min.", "r²SCAN+U single point with band energies, 2 runs (36 atoms, 144 k-points, spin-polarised): 2.6 min (bands at 59 k-points) and 4.0 min (bands at 231 k-points) on 16 vCPUs (AMD EPYC).", "Together these used 22 vCPU-hours."]}}